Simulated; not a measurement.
{"formula": "Pd6AuZn2", "space_group": "P4_2/mnm", "property": "Bader charges", "method": {"name": "r²SCAN, with Bader's analysis of the density", "program": "our DFT code", "known_error": "In our tests on over 100 crystals, our DFT code's and VASP's mean charges of an element differed by 0.01 e in the median, and by about 0.3 e at most, in perchlorates, where our DFT code's match a calculation with all the electrons."}, "notes": ["A Bader charge is not an oxidation state: in a salt it's usually smaller, and in an alloy it also counts how the atoms share the space.", "Our own script averages the atoms' charges, and gives any maximum of the density on a bond between two like atoms of a non-metal or metalloid to those atoms.", "Electrons between the atoms, as in an electride, count as an atom's unless the density has a maximum there.", "The values leave out spin–orbit coupling."], "values": {"mean_charges_e": {"Pd": -0.15, "Au": -0.3, "Zn": 0.6}, "mean_basin_volumes_Å3": {"Pd": 15.6, "Au": 17.7, "Zn": 11.3}}, "structure": {"cell": {"a": 8.207, "c": 3.972}, "sites": [["Pd", "4f", 0.3371, 0.3371, 0], ["Pd", "8i", 0.0023, 0.3331, 0], ["Au", "2a", 0, 0, 0], ["Zn", "4g", 0.3245, 0.6755, 0]], "relaxed_in": "r²SCAN", "starting_structure": "a calculated one from the Alexandria database"}, "ground_state": {"method": "r²SCAN", "program": "our DFT code", "energy_above_hull_meV_per_atom": 24, "magnetic_order": "none"}, "run_times": {"this_property": ["Our DFT code, r²SCAN single point with Bader charges (18 atoms, 350 k-points): 17 s on 16 vCPUs (AMD EPYC)."]}}